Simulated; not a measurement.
{"formula": "Tl3BiTe", "space_group": "P2_1/m", "property": "optical response and colour of a metal", "method": {"name": "r²SCAN+rVV10", "program": "dft", "known_error": "In our tests on 21 metals, its reflectance near 633 nm missed the measured one by 4 percentage points in the median, but by 19 to 28 in copper, TiN and AuAl₂, and in an earlier test by 38 in VN."}, "notes": ["The spectrum is that of independent particles, without local fields or spin–orbit coupling. The free electrons' damping isn't calculated, but taken as 0.1 eV. The transitions between bands are smeared by 0.1 eV, and their lifetimes, which would smooth peaks and dips, are left out.", "A reflectance is a flat surface's at normal incidence, and the colour is that of its mirror reflection in daylight. They and ε are means over polarisations. The film is free-standing and has that mean ε, and the sunlight is AM1.5G. The sphere is far smaller than the wavelength, and a value for a range is a mean over photon energy. The dip is the lowest clear local minimum from 390 to 750 nm, and its place is only rough."], "caution": "Some of these results are doubtful; see the notes after them.", "values": {"unscreened_plasma_energy_of_free_electrons_eV": null, "polarisation_of_plasmon_and_onset": "none, as they are those of the mean ε", "lowest_plasmon_eV": null, "interband_onset_eV": null, "reflectance_percent": {"450 nm": 56, "550 nm": 54, "633 nm": 52, "650 nm": 52}, "permittivity_at_633_nm": {"ε1": 11, "ε2": 26}, "dip_in_reflectance": {"wavelength_nm": 660, "reflectance_percent": 52}, "interband_ε2": {"0.5 eV": 6.6, "0.75 eV": 11, "1 eV": 13, "1.25 eV": 24, "1.5 eV": 31, "2 eV": 26, "3 eV": 21, "5 eV": 4.6}, "colour_CIELAB": {"L*": 78, "a*": 0, "b*": -2, "C*": 2}, "sunlight_absorbed_by_an_opaque_piece_percent": 46, "daylight_through_a_10_nm_film_percent": 17, "width_of_hyperbolic_range_eV": 0.0, "absorption_of_a_small_sphere_in_water_um2_per_um3": {"400 to 700 nm": 10, "700 to 1350 nm": 2.7}, "mean_interband_ε2_from_800_to_2500_nm": 17}, "structure": {"cell": {"a": 7.176, "b": 4.598, "c": 10.287, "beta": 93.34}, "sites": [["Tl", "2e", -0.0054, 0.25, 0.1416], ["Tl", "2e", 0.2372, 0.25, 0.5619], ["Tl", "2e", 0.4919, 0.25, 0.2712], ["Bi", "2e", 0.3644, 0.25, 0.9596], ["Te", "2e", 0.8308, 0.25, 0.6686]], "relaxed_in": "r²SCAN+rVV10", "starting_structure": "a calculated one from the Alexandria database"}, "ground_state": {"method": "r²SCAN+rVV10", "program": "dft", "energy_above_hull_meV_per_atom": 33, "magnetic_order": "none"}, "notes_on_the_results": {"notes": ["In this method it is a semimetal, whose few free carriers depend on how the Fermi level is smeared. Their plasma energy comes out about 0.8 eV (1.0 at 23° from a, 0.8 along b and 0.7 at 20° from c), which is too rough to count as a value, and the plasmon gets none either.", "Up to 8 eV, the mean ε₂ of the transitions between bands has a local peak of 32 at 1.5 eV. It is already over 1 at 0.3 eV, the lowest energy that is looked at, so no onset is given.", "At 633 nm, by axis, ε is 8.5 + 20i at 4° from a, 11 + 26i nearly perpendicular to the ab plane and 14 + 31i along b. Depending on the polarisation, the reflectance runs from 45 to 56%, a contrast of 11 points.", "The absorption of a small sphere of it in water has no strong, clear peak between 0.5 and 5 eV, but rises to 110 μm² per μm³ by 5 eV. The sphere's plasmon needs ε₁ near −3.5 and a small ε₂.", "From 2.58 eV to 3.06 eV, ε₁ is negative for one polarisation and positive for another. But to count as hyperbolic it has to be larger in size than ε₂ in both, and no such range is 0.05 eV wide. Within that stretch it comes nearest at 2.83 eV, where ε is −3.5 + 22i at 41° from a and 3.5 + 21i at 38° from c.", "The remaining notes are on the crystal's structure and ground state.", "Spin–orbit coupling takes the ground state's density of states at the Fermi level from 0.06 to 0.11 per eV per atom."]}, "run_times": {"this_property": ["r²SCAN+rVV10 single point with independent-particle optics (10 atoms, 192 k-points, 96-point k-mesh for the optics, 163 bands, k·p interpolation between the k-points): 89 s on 16 vCPUs (Intel Xeon)."]}}